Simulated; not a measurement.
{"formula": "Mg2Co3Sb", "space_group": "R-3m", "property": "magnetocrystalline anisotropy and orbital moments", "method": {"name": "r²SCAN with spin–orbit coupling, in the projected form, by second variation, summed by tetrahedra, without the spins' canting", "program": "dft", "known_error": "On 20 ferromagnetic metals in our tests, given their measured structures and orders, it had the measured easy direction for 16 and the anisotropy constant within a factor of two for 10, but another order can reverse its sign. r²SCAN has no unique form for spins that can tilt. On 60 random magnets with small cells, in the DFT code but with smearing, older PAW data and coarser k-meshes, the spin–orbit part in its multicollinear form, which we trust less, differed from the projected form's by a median of 21%, and had the other sign for 6."}, "notes": ["The anisotropy is for 0 K, and includes the dipolar energy. We haven't tested the orbital moments against measurements.", "The remaining notes are on the crystal's structure and ground state.", "r²SCAN puts the magnetic metals Cr, Fe and Co too low in energy beside many of their compounds, so one that has been made can seem unstable, most of all where that element is among its competing phases.", "r²SCAN can give a metal moments that are too large, or that the real one lacks, and can choose the wrong order."], "structure": {"cell": {"a": 5.032, "c": 12.588}, "sites": [["Mg", "6c", 0, 0, 0.3846], ["Co", "9d", 0.5, 0, 0.5], ["Sb", "3a", 0, 0, 0]], "relaxed_in": "r²SCAN", "starting_structure": "a guess, made by putting other elements into a structure that a learned potential had relaxed, and scaling its cell"}, "values": {"anisotropy_constant_MJ_per_m3": 1.27, "anisotropy_energy_meV_per_magnetic_atom": 0.24, "easy_axis": "c", "direction_is_clear_of_the_k_point_error": true, "orbital_moments_μB": {"spins along c": {"Co": 0.1}, "spins along a": {"Co": 0.072}}}, "ground_state": {"method": "r²SCAN", "program": "dft", "energy_above_hull_meV_per_atom": 223, "magnetic_order": "antiferromagnetic"}, "notes_on_the_results": {"notes": ["In the calculated order, spins are parallel out to 4.36 Å, and opposed in all of the Co–Co pairs at 4.44 Å and in none at 5.03 Å. The real crystal's pattern can be another.", "Spin–orbit coupling is added to the collinear state by second variation. In r²SCAN the spin moments within atomic spheres are Co ±1.63 μB.", "The easy axis is c. Spins at right angles to it, along a, cost 0.243 meV per magnetic atom more, so K = 1.27 MJ/m³, to within about 0.12 from the k-points and how they are summed.", "In meV per magnetic atom, the energy along a less that along c is made of +0.333 from spin–orbit coupling in second variation with smearing, −0.045 from removing the smearing and −0.045 from the dipolar fields between the atoms (without a sample's shape). Half the change in each element's spin–orbit energy is Mg +0.001, Co +0.336, Sb −0.009. That splits what two elements cause together equally between them, and would add up to the first part if second order were exact.", "Orbital moments are means over a site's atoms, projected on orthogonalised (Löwdin) atomic orbitals, in second variation, and positive where parallel to the atom's spin.", "The dipolar part is summed over the spin density of the run without spin–orbit coupling. It leaves out each atom's field on itself, taking an atom to be all the points that lie nearest to it. With touching spheres as the atoms, it would be −0.044 meV per magnetic atom, in place of −0.045.", "In its projected form, r²SCAN sees the spin density only along the direction that is being tested, so a tilt of the spins away from that direction has no exchange field. Symmetry lets the spins cant when they lie along some of these directions. The projected form leaves out the energy of that canting, which can exceed the whole anisotropy, and reverse its sign.", "The finest k-mesh has 6,912 points. The directions' energies are summed on it by tetrahedra, which have no smearing but converge more slowly with the k-mesh. The density, the spin and orbital moments and the elements' shares have a Gaussian smearing of 0.1 eV. The PAW data and the cutoff, of 561 eV, are the defaults of the DFT code."]}, "run_times": {"this_property": ["r²SCAN single point (12 atoms, 256 k-points, spin-polarised): 45 s on 4 vCPUs (Intel Xeon).", "NumPy and SciPy, dipolar sum over the spin density: 8 s on 4 vCPUs (Intel Xeon).", "r²SCAN single point with force-theorem magnetic anisotropy, continued from the converged state, 2 runs (12 atoms, 256 k-points, spin-polarised): 9.7 min (2,048-point k-mesh for the non-self-consistent bands) and 21 min (6,912-point k-mesh for the non-self-consistent bands) on 4 vCPUs (Intel Xeon).", "Together these used 2.1 vCPU-hours."]}}